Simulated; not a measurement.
{"formula": "Zr3CoNiCuAl3", "space_group": "P-6", "property": "relaxed structure and formation energy", "method": {"name": "r²SCAN", "program": "dft", "known_error": "On magnetic metals in our tests, it missed measured formation enthalpies by 0.08 eV per atom and volumes by 2% on average. Its competing phases and elements may have used one too. Put on one zero, their energies agreed within 0.13 meV per atom in nine of ten, but about one magnetic run in fifty ended in another state."}, "notes": ["A learned potential took the relaxation's first steps, and DFT finished it. No distortion of lower symmetry was looked for, except any that an order of spins or orbitals brings, so the crystal may be unstable against one.", "The hull is built from a list of measured and predicted phases of these elements, in the same method. Most of those were relaxed by a learned potential and then loosely by DFT, which in a few left the potential's cell as it was.", "In our tests the cohesive energies of 22 transition metals missed by 0.4 eV per atom on average, and a compound carries its elements' errors in proportion.", "The states at the Fermi level are averaged over about 0.1 eV.", "Our list of phases has no other structure of this formula, so none was compared.", "r²SCAN puts the magnetic metals Cr, Fe and Co too low in energy beside many of their compounds, so one that has been made can seem unstable, most of all where that element is among its competing phases. In our tests, the formation energies of CoSb, Co₂P, Zr₂Co, HfCo₂, FeGe, FeSi and Cr₃Si lay about 0.1 to 0.2 eV per atom above measured ones, but those of Pt's alloys with Cr or Fe (CrPt₃, FePt, FePt₃ and Fe₃Pt) lay about as far below."], "caution": "Some of these results are doubtful; see the notes after them.", "values": {"formation_energy_eV_per_atom": -0.579, "energy_above_hull_meV_per_atom": 0, "cohesive_energy_eV_per_atom": 5.15, "band_gap_eV": 0.0, "states_at_fermi_level_per_eV_per_atom": 0.26, "unenhanced_sommerfeld_coefficient_mJ_per_K2_per_mol_of_atoms": 0.6, "density_g_per_cm3": 6.18, "volume_Å3_per_atom": 15.99, "magnetic_order": "antiferromagnetic", "kind_of_order_is_decided_in_this_method": true, "net_moment_μB_per_formula_unit": 0.0, "dimensions_of_bonding": 3, "is_polar": false, "nearest_neighbours_Å": {"Ni–Al": 2.44, "Cu–Al": 2.64, "Zr–Co": 2.66}, "neighbours": {"Zr": "2 Co at 2.66 Å, 2 Cu at 2.79 Å, 1 Ni at 2.82 Å, 6 Al (2 at 2.96, 2 at 2.99 and 2 at 3.03 Å) and 4 Zr (2 at 3.46 and 2 at 3.50 Å)", "Co": "6 Zr at 2.66 Å and 3 Al at 2.68 Å", "Ni": "6 Al at 2.44 Å and 3 Zr at 2.82 Å", "Cu": "3 Al at 2.64 Å and 6 Zr at 2.79 Å", "Al": "2 Ni at 2.44 Å, 1 Cu at 2.64 Å, 1 Co at 2.68 Å, 6 Zr (2 at 2.96, 2 at 2.99 and 2 at 3.03 Å) and 2 Al at 2.97 Å"}, "shortest_distances_of_other_pairs_Å": {"Co–Co": 3.46, "Ni–Ni": 3.46, "Cu–Cu": 3.46}, "lowest_mixture_of_other_formulas": [{"formula": "Zr3Co2NiAl3", "space_group": "P-62m", "share_of_atoms": 0.5, "formation_energy_eV_per_atom": -0.588, "structure_is_from": "OQMD"}, {"formula": "Zr3NiCu2Al3", "space_group": "P-62m", "share_of_atoms": 0.5, "formation_energy_eV_per_atom": -0.569, "structure_is_from": "OQMD"}], "energy_above_that_mixture_meV_per_atom": 0}, "structure": {"cell": {"a": 6.93, "c": 3.46}, "sites": [["Zr", "3j", 0.3189, 0.0662, 0], ["Co", "1b", 0, 0, 0.5], ["Ni", "1c", "1/3", "2/3", 0], ["Cu", "1f", "2/3", "1/3", 0.5], ["Al", "3k", 0.0834, 0.6623, 0.5]], "relaxed_in": "r²SCAN", "before_relaxation": {"source": "a calculated one from the Open Quantum Materials Database", "space_group": "P-6", "cell": {"a": 6.935, "c": 3.488}, "sites": [["Zr", "3j", 0.3178, 0.0656, 0], ["Co", "1b", 0, 0, 0.5], ["Ni", "1c", "1/3", "2/3", 0], ["Cu", "1f", "2/3", "1/3", 0.5], ["Al", "3k", 0.0818, 0.6613, 0.5]]}}, "notes_on_the_results": {"notes": ["The formation energy is relative to ω-Zr (lower in r²SCAN than its usual form), ferromagnetic fcc Co (lower in r²SCAN than its usual form), ferromagnetic fcc Ni, fcc Cu and fcc Al.", "DFT often gives a metal weak moments that the real one lacks, so this one's may not be real.", "It has no gap, as the valence and conduction bands overlap, by at least 0.25 eV."]}, "run_times": {"relaxation_and_ground_state": ["The learned potential PET-OMat, first guess at the structure, which DFT may not use (9 atoms): 7 s on 4 vCPUs (Intel Xeon).", "r²SCAN single point, 7 runs (9 atoms): from 16 s (250 k-points, light settings) to 31 s (250 k-points, spin-polarised, light settings) on 4 vCPUs (AMD EPYC), summing to 2.7 min.", "r²SCAN single point, 4 runs (18 atoms, spin-polarised): from 16 s (5×5×5 k-mesh, light settings) to 2.2 min (512 k-points) on 16 vCPUs (AMD EPYC), summing to 4.0 min.", "r²SCAN relaxation, 3 runs: from 10 s (9 atoms, 297 k-points, 4 steps) to 59 s (18 atoms, 128 k-points, spin-polarised, 4 steps) on 16 vCPUs (AMD EPYC), summing to 81 s.", "r²SCAN single point with band energies, 3 runs (18 atoms, 512 k-points, spin-polarised): from 2.3 min (bands at 30 k-points) to 3.3 min (bands at 224 k-points) on 16 vCPUs (AMD EPYC), summing to 8.4 min.", "Together these used 3.9 vCPU-hours."]}}